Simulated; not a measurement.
{"formula": "WCrAl2", "space_group": "P4mm", "property": "plasma frequency and Fermi velocity", "method": {"name": "r²SCAN", "program": "The DFT code and BoltzTraP2 26.3.1", "known_error": "In our tests on 28 metals, its plasma frequencies missed the measured ones by 13% in the median and were mostly too high, most of all in the magnets Fe and FeSn, at 1.7 and 2.6 times the measured."}, "notes": ["BoltzTraP2 interpolated the bands from 324 irreducible k-points. The sums over the Fermi surface are at 300 K, without spin–orbit coupling. The plasma frequency is Drude's, unscreened. All electrons are taken to have one mean free path λ, which isn't calculated. Correlations that make electrons heavier are left out.", "The remaining notes are on the crystal's structure and ground state.", "r²SCAN puts the magnetic metals Cr, Fe and Co too low in energy beside many of their compounds, so one that has been made can seem unstable, most of all where that element is among its competing phases."], "values": {"plasma_frequency_eV": 4.06, "rms_fermi_velocity_1e5_m_per_s": 4.76, "resistivity_times_mean_free_path_1e-16_ohm_m2": 14.6, "lowest_plasma_frequency_eV": 2.51, "highest_plasma_frequency_eV": 4.65, "resistivity_times_mean_free_path_along_best_axis_1e-16_ohm_m2": 11.3, "resistivity_times_mean_free_path_along_worst_axis_1e-16_ohm_m2": 34.9}, "structure": {"cell": {"a": 3.11, "c": 5.838}, "sites": [["W", "1a", 0, 0, 0], ["Cr", "1b", 0.5, 0.5, 0.2225], ["Al", "1a", 0, 0, 0.4665], ["Al", "1b", 0.5, 0.5, 0.733]], "relaxed_in": "r²SCAN", "starting_structure": "a calculated one from the Alexandria database"}, "ground_state": {"method": "r²SCAN", "program": "dft", "energy_above_hull_meV_per_atom": 132, "magnetic_order": "none"}, "notes_on_the_results": {"notes": ["The plasma frequency is 4.65 eV in the ab plane and 2.51 along c, with a root mean square of 4.06. On their own k-mesh, these sums have 0.39 states per eV and atom at the Fermi level.", "The resistivity times λ is 11.3 × 10⁻¹⁶ Ω m² in the ab plane and 34.9 along c, with a harmonic mean of 14.6."]}, "run_times": {"this_property": ["r²SCAN single point with band energies, 3 runs (4 atoms, 810 k-points): from 9 s (bands at 135 k-points) to 12 s (bands at 320 k-points) on 4 vCPUs (AMD EPYC), summing to 31 s.", "BoltzTraP2, band interpolation and Boltzmann transport, 2 runs (4 atoms, 5 bands): 5 s (135 irreducible k-points) and 6 s (324 irreducible k-points) on 4 vCPUs (AMD EPYC).", "Together these used 2.8 vCPU-minutes."]}}